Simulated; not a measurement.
{"formula": "C2H6SeSCl2", "space_group": "P2_1", "property": "infrared spectrum", "method": {"name": "r²SCAN+rVV10, from the harmonic vibrations at Γ and the Born charges, with the response to a field in r²SCAN", "program": "dft", "known_error": "In our tests of r²SCAN on 200 measured infrared and Raman lines of 41 crystals, half of the frequencies were within 1.6% and nine in ten within 7%, soft ones worst, but no intensity was compared with a measurement."}, "notes": ["By symmetry, the optical modes are 35A + 34B, seen in both Raman and infrared spectra.", "Only a few kinds of bond are examined in naming a mode's motion, so it may also stretch others.", "The lines are at their harmonic, transverse frequencies. Stability away from Γ wasn't calculated. Intensities are areas, averaged over directions and for a mole of the formula as it's written. A relative one has the largest as 100. Brackets give the direction of the field that is absorbed. Only the main shares of the kinetic energy are given.", "Harmonic stretches of bonds to H lie several per cent above the real ones.", "The remaining notes are on the crystal's structure and ground state.", "In a crystal of molecules, the gap in r²SCAN+rVV10 was typically 35 to 45% narrower than by G₀W₀ in our tests."], "values": {"infrared_active_lines": 69, "strongest_line_cm-1": 199, "its_intensity_km_per_mol": 288, "total_intensity_km_per_mol": 1402, "highest_polar_longitudinal_frequency_cm-1": 3165, "lines": [{"frequency_cm-1": 43, "symmetry": "A (∥ b)", "relative_intensity": 0, "raman_active": true, "kinetic_energy": "Cl 55%, C 18%", "motion": "turns C₂H₆SeSCl₂ groups"}, {"frequency_cm-1": 47, "symmetry": "B (⊥ b)", "relative_intensity": 4, "raman_active": true, "kinetic_energy": "Cl 52%, C 17%, Se 16%", "motion": "turns C₂H₆SeSCl₂ groups"}, {"frequency_cm-1": 54, "symmetry": "B (⊥ b)", "relative_intensity": 4, "raman_active": true, "kinetic_energy": "Cl 58%", "motion": "turns C₂H₆SeSCl₂ groups"}, {"frequency_cm-1": 57, "symmetry": "A (∥ b)", "relative_intensity": 0, "raman_active": true, "kinetic_energy": "Cl 43%, Se 27%, S 18%", "motion": "shifts C₂H₆SeSCl₂ groups"}, {"frequency_cm-1": 71, "symmetry": "A (∥ b)", "relative_intensity": 0, "raman_active": true, "kinetic_energy": "Cl 42%, Se 42%", "motion": "shifts C₂H₆SeSCl₂ groups"}, {"frequency_cm-1": 77, "symmetry": "A (∥ b)", "relative_intensity": 0, "raman_active": true, "kinetic_energy": "Cl 46%, C 17%, S 17%"}, {"frequency_cm-1": 81, "symmetry": "B (⊥ b)", "relative_intensity": 7, "raman_active": true, "kinetic_energy": "Cl 58%, Se 26%", "motion": "turns C₂H₆SeSCl₂ groups"}, {"frequency_cm-1": 99, "symmetry": "B (⊥ b)", "relative_intensity": 3, "raman_active": true, "kinetic_energy": "Cl 31%, S 29%, C 28%"}, {"frequency_cm-1": 105, "symmetry": "A (∥ b)", "relative_intensity": 2, "raman_active": true, "kinetic_energy": "Cl 50%, C 23%", "motion": "turns C₂H₆SeSCl₂ groups"}, {"frequency_cm-1": 114, "symmetry": "B (⊥ b)", "relative_intensity": 3, "raman_active": true, "kinetic_energy": "Cl 33%, C 28%, Se 18%", "motion": "bends C₂H₆SeSCl₂ groups"}, {"frequency_cm-1": 116, "symmetry": "A (∥ b)", "relative_intensity": 9, "raman_active": true, "kinetic_energy": "Cl 43%, C 29%, H 16%", "motion": "bends C₂H₆SeSCl₂ groups"}, {"frequency_cm-1": 126, "symmetry": "A (∥ b)", "relative_intensity": 10, "raman_active": true, "kinetic_energy": "Cl 35%, C 23%, Se 22%", "motion": "bends C₂H₆SeSCl₂ groups"}, {"frequency_cm-1": 134, "symmetry": "B (⊥ b)", "relative_intensity": 5, "raman_active": true, "kinetic_energy": "Cl 47%, C 26%", "motion": "bends C₂H₆SeSCl₂ groups"}, {"frequency_cm-1": 156, "symmetry": "A (∥ b)", "relative_intensity": 6, "raman_active": true, "kinetic_energy": "Se 39%, Cl 36%, C 15%", "motion": "bends C₂H₆SeSCl₂ groups"}, {"frequency_cm-1": 160, "symmetry": "B (⊥ b)", "relative_intensity": 10, "raman_active": true, "kinetic_energy": "Cl 47%, Se 29%", "motion": "bends C₂H₆SeSCl₂ groups"}, {"frequency_cm-1": 173, "symmetry": "A (∥ b)", "relative_intensity": 7, "raman_active": true, "kinetic_energy": "Cl 57%, Se 28%", "motion": "stretches Se–Cl antisymmetrically"}, {"frequency_cm-1": 175, "symmetry": "A (∥ b)", "relative_intensity": 19, "raman_active": true, "kinetic_energy": "Cl 57%, S 17%, C 16%", "motion": "bends C₂H₆SeSCl₂ groups"}, {"frequency_cm-1": 178, "symmetry": "B (⊥ b)", "relative_intensity": 6, "raman_active": true, "kinetic_energy": "Cl 41%, Se 22%, C 18%", "motion": "bends C₂H₆SeSCl₂ groups"}, {"frequency_cm-1": 199, "symmetry": "B (⊥ b)", "relative_intensity": 100, "raman_active": true, "kinetic_energy": "Cl 61%, Se 26%", "motion": "stretches Se–Cl antisymmetrically"}, {"frequency_cm-1": 214, "symmetry": "A (∥ b)", "relative_intensity": 1, "raman_active": true, "kinetic_energy": "H 57%, C 23%", "motion": "bends C₂H₆SeSCl₂ groups"}, {"frequency_cm-1": 218, "symmetry": "B (⊥ b)", "relative_intensity": 10, "raman_active": true, "kinetic_energy": "H 69%", "motion": "bends C₂H₆SeSCl₂ groups"}, {"frequency_cm-1": 232, "symmetry": "B (⊥ b)", "relative_intensity": 0, "raman_active": true, "kinetic_energy": "H 44%, C 38%", "motion": "bends C₂H₆SeSCl₂ groups"}, {"frequency_cm-1": 235, "symmetry": "A (∥ b)", "relative_intensity": 0, "raman_active": true, "kinetic_energy": "H 61%, C 25%", "motion": "bends C₂H₆SeSCl₂ groups"}, {"frequency_cm-1": 237, "symmetry": "A (∥ b)", "relative_intensity": 0, "raman_active": true, "kinetic_energy": "H 57%, C 30%", "motion": "bends C₂H₆SeSCl₂ groups"}, {"frequency_cm-1": 238, "symmetry": "B (⊥ b)", "relative_intensity": 0, "raman_active": true, "kinetic_energy": "H 47%, C 36%", "motion": "bends C₂H₆SeSCl₂ groups"}, {"frequency_cm-1": 253, "symmetry": "A (∥ b)", "relative_intensity": 3, "raman_active": true, "kinetic_energy": "H 49%, Cl 21%, C 17%", "motion": "bends C₂H₆SeSCl₂ groups"}, {"frequency_cm-1": 255, "symmetry": "B (⊥ b)", "relative_intensity": 3, "raman_active": true, "kinetic_energy": "H 64%, C 21%", "motion": "bends C₂H₆SeSCl₂ groups"}, {"frequency_cm-1": 275, "symmetry": "B (⊥ b)", "relative_intensity": 33, "raman_active": true, "kinetic_energy": "Cl 83%", "motion": "stretches Se–Cl"}, {"frequency_cm-1": 283, "symmetry": "A (∥ b)", "relative_intensity": 8, "raman_active": true, "kinetic_energy": "Cl 63%, Se 16%", "motion": "stretches Se–Cl"}, {"frequency_cm-1": 300, "symmetry": "A (∥ b)", "relative_intensity": 4, "raman_active": true, "kinetic_energy": "S 36%, C 33%, H 28%", "motion": "bends C₂H₆SeSCl₂ groups"}, {"frequency_cm-1": 302, "symmetry": "B (⊥ b)", "relative_intensity": 2, "raman_active": true, "kinetic_energy": "S 36%, C 32%, H 30%", "motion": "bends C₂H₆SeSCl₂ groups"}, {"frequency_cm-1": 336, "symmetry": "A (∥ b)", "relative_intensity": 2, "raman_active": true, "kinetic_energy": "S 57%, H 16%", "motion": "stretches Se–S"}, {"frequency_cm-1": 340, "symmetry": "B (⊥ b)", "relative_intensity": 1, "raman_active": true, "kinetic_energy": "S 57%, Se 17%", "motion": "stretches Se–S"}, {"frequency_cm-1": 681, "symmetry": "B (⊥ b)", "relative_intensity": 0, "raman_active": true, "kinetic_energy": "C 64%, S 25%", "motion": "stretches C–S symmetrically"}, {"frequency_cm-1": 681, "symmetry": "A (∥ b)", "relative_intensity": 0, "raman_active": true, "kinetic_energy": "C 64%, S 25%", "motion": "stretches C–S symmetrically"}, {"frequency_cm-1": 725, "symmetry": "A (∥ b)", "relative_intensity": 0, "raman_active": true, "kinetic_energy": "C 57%, S 33%", "motion": "stretches C–S antisymmetrically"}, {"frequency_cm-1": 726, "symmetry": "B (⊥ b)", "relative_intensity": 0, "raman_active": true, "kinetic_energy": "C 57%, S 33%", "motion": "stretches C–S antisymmetrically"}, {"frequency_cm-1": 926, "symmetry": "A (∥ b)", "relative_intensity": 0, "raman_active": true, "kinetic_energy": "H 84%", "motion": "bends C₂H₆SeSCl₂ groups"}, {"frequency_cm-1": 929, "symmetry": "B (⊥ b)", "relative_intensity": 1, "raman_active": true, "kinetic_energy": "H 83%", "motion": "bends C₂H₆SeSCl₂ groups"}, {"frequency_cm-1": 960, "symmetry": "A (∥ b)", "relative_intensity": 1, "raman_active": true, "kinetic_energy": "H 82%, C 17%", "motion": "bends C₂H₆SeSCl₂ groups"}, {"frequency_cm-1": 961, "symmetry": "B (⊥ b)", "relative_intensity": 0, "raman_active": true, "kinetic_energy": "H 82%, C 17%", "motion": "bends C₂H₆SeSCl₂ groups"}, {"frequency_cm-1": 990, "symmetry": "A (∥ b)", "relative_intensity": 26, "raman_active": true, "kinetic_energy": "H 78%, C 17%", "motion": "bends C₂H₆SeSCl₂ groups"}, {"frequency_cm-1": 994, "symmetry": "B (⊥ b)", "relative_intensity": 16, "raman_active": true, "kinetic_energy": "H 78%, C 17%", "motion": "bends C₂H₆SeSCl₂ groups"}, {"frequency_cm-1": 1056, "symmetry": "A (∥ b)", "relative_intensity": 2, "raman_active": true, "kinetic_energy": "H 73%, C 22%", "motion": "bends C₂H₆SeSCl₂ groups"}, {"frequency_cm-1": 1057, "symmetry": "B (⊥ b)", "relative_intensity": 31, "raman_active": true, "kinetic_energy": "H 73%, C 22%", "motion": "bends C₂H₆SeSCl₂ groups"}, {"frequency_cm-1": 1313, "symmetry": "A (∥ b)", "relative_intensity": 1, "raman_active": true, "kinetic_energy": "H 87%", "motion": "bends C₂H₆SeSCl₂ groups"}, {"frequency_cm-1": 1316, "symmetry": "B (⊥ b)", "relative_intensity": 0, "raman_active": true, "kinetic_energy": "H 87%", "motion": "bends C₂H₆SeSCl₂ groups"}, {"frequency_cm-1": 1339, "symmetry": "A (∥ b)", "relative_intensity": 3, "raman_active": true, "kinetic_energy": "H 87%", "motion": "bends C₂H₆SeSCl₂ groups"}, {"frequency_cm-1": 1341, "symmetry": "B (⊥ b)", "relative_intensity": 5, "raman_active": true, "kinetic_energy": "H 87%", "motion": "bends C₂H₆SeSCl₂ groups"}, {"frequency_cm-1": 1409, "symmetry": "A (∥ b)", "relative_intensity": 1, "raman_active": true, "kinetic_energy": "H 96%", "motion": "bends C₂H₆SeSCl₂ groups"}, {"frequency_cm-1": 1410, "symmetry": "B (⊥ b)", "relative_intensity": 6, "raman_active": true, "kinetic_energy": "H 96%", "motion": "bends C₂H₆SeSCl₂ groups"}, {"frequency_cm-1": 1421, "symmetry": "A (∥ b)", "relative_intensity": 4, "raman_active": true, "kinetic_energy": "H 96%", "motion": "bends C₂H₆SeSCl₂ groups"}, {"frequency_cm-1": 1426, "symmetry": "B (⊥ b)", "relative_intensity": 1, "raman_active": true, "kinetic_energy": "H 96%", "motion": "bends C₂H₆SeSCl₂ groups"}, {"frequency_cm-1": 1426, "symmetry": "A (∥ b)", "relative_intensity": 2, "raman_active": true, "kinetic_energy": "H 96%", "motion": "bends C₂H₆SeSCl₂ groups"}, {"frequency_cm-1": 1434, "symmetry": "B (⊥ b)", "relative_intensity": 53, "raman_active": true, "kinetic_energy": "H 97%", "motion": "bends C₂H₆SeSCl₂ groups"}, {"frequency_cm-1": 1439, "symmetry": "B (⊥ b)", "relative_intensity": 7, "raman_active": true, "kinetic_energy": "H 96%", "motion": "bends C₂H₆SeSCl₂ groups"}, {"frequency_cm-1": 1441, "symmetry": "A (∥ b)", "relative_intensity": 8, "raman_active": true, "kinetic_energy": "H 96%", "motion": "bends C₂H₆SeSCl₂ groups"}, {"frequency_cm-1": 3025, "symmetry": "B (⊥ b)", "relative_intensity": 3, "raman_active": true, "kinetic_energy": "H 98%", "motion": "stretches C–H symmetrically"}, {"frequency_cm-1": 3026, "symmetry": "A (∥ b)", "relative_intensity": 1, "raman_active": true, "kinetic_energy": "H 98%", "motion": "stretches C–H symmetrically"}, {"frequency_cm-1": 3030, "symmetry": "A (∥ b)", "relative_intensity": 3, "raman_active": true, "kinetic_energy": "H 98%", "motion": "stretches C–H symmetrically"}, {"frequency_cm-1": 3031, "symmetry": "B (⊥ b)", "relative_intensity": 3, "raman_active": true, "kinetic_energy": "H 98%", "motion": "stretches C–H symmetrically"}, {"frequency_cm-1": 3131, "symmetry": "A (∥ b)", "relative_intensity": 6, "raman_active": true, "kinetic_energy": "H 90%", "motion": "stretches C–H antisymmetrically"}, {"frequency_cm-1": 3132, "symmetry": "B (⊥ b)", "relative_intensity": 2, "raman_active": true, "kinetic_energy": "H 90%", "motion": "stretches C–H antisymmetrically"}, {"frequency_cm-1": 3135, "symmetry": "A (∥ b)", "relative_intensity": 13, "raman_active": true, "kinetic_energy": "H 91%", "motion": "stretches C–H antisymmetrically"}, {"frequency_cm-1": 3136, "symmetry": "B (⊥ b)", "relative_intensity": 9, "raman_active": true, "kinetic_energy": "H 91%", "motion": "stretches C–H antisymmetrically"}, {"frequency_cm-1": 3157, "symmetry": "A (∥ b)", "relative_intensity": 3, "raman_active": true, "kinetic_energy": "H 90%", "motion": "stretches C–H antisymmetrically"}, {"frequency_cm-1": 3157, "symmetry": "B (⊥ b)", "relative_intensity": 7, "raman_active": true, "kinetic_energy": "H 90%", "motion": "stretches C–H antisymmetrically"}, {"frequency_cm-1": 3165, "symmetry": "B (⊥ b)", "relative_intensity": 2, "raman_active": true, "kinetic_energy": "H 90%", "motion": "stretches C–H antisymmetrically"}, {"frequency_cm-1": 3165, "symmetry": "A (∥ b)", "relative_intensity": 0, "raman_active": true, "kinetic_energy": "H 90%", "motion": "stretches C–H antisymmetrically"}]}, "structure": {"cell": {"a": 6.348, "b": 6.729, "c": 7.856, "beta": 98.71}, "sites": [["C", "2a", 0.1358, 0, 0.3048], ["C", "2a", 0.1945, 0.7226, 0.8683], ["H", "2a", 0.0743, 0.8355, 0.8805], ["H", "2a", 0.1084, 0.8929, 0.2], ["H", "2a", 0.2039, 0.9293, 0.4251], ["H", "2a", 0.203, 0.6116, 0.9702], ["H", "2a", 0.2373, 0.1225, 0.2757], ["H", "2a", 0.3485, 0.7919, 0.8643], ["Se", "2a", 0.3326, 0.3467, 0.6511], ["S", "2a", 0.1122, 0.6097, 0.6631], ["Cl", "2a", 0.2687, 0.226, 0.9187], ["Cl", "2a", 0.3868, 0.4828, 0.3614]], "relaxed_in": "r²SCAN+rVV10", "starting_structure": "a measured one from the Crystallography Open Database"}, "ground_state": {"method": "r²SCAN+rVV10", "program": "dft", "energy_above_hull_meV_per_atom": 43, "magnetic_order": "none"}, "notes_on_the_results": {"notes": ["The Born charges, as means over directions and each element's atoms, are −0.25 for C, 0.13 for H, 1.92 for Se, 0.39 for S and −1.31 for Cl. A line's dipole needn't follow from the mean Born charges, since their principal values run from −0.62 to 0.14 for C, from −0.27 to 3.96 for Se and from −2.74 to −0.36 for Cl."]}, "run_times": {"this_property": ["r²SCAN+rVV10 finite-difference Γ-point phonons with their ground state (24 atoms, 36 k-points): 5.0 min on 16 vCPUs (Intel Xeon).", "r²SCAN DFPT permittivity and Born charges with their ground state (24 atoms, 36 k-points, further k-points of its own for the field's response): 24 s on 16 vCPUs (Intel Xeon).", "Together these used 86 vCPU-minutes."]}}